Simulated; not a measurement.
{"formula": "Hf7SiO16", "space_group": "P-1", "property": "Bader charges", "method": {"name": "r²SCAN, with Bader's analysis of the density", "program": "our DFT code", "known_error": "In our tests on over 100 crystals, our DFT code's and VASP's mean charges of an element differed by 0.01 e in the median, and by about 0.3 e at most, in perchlorates, where our DFT code's match a calculation with all the electrons."}, "notes": ["Sites are numbered by element in the order of the structure's list, and are given only where an element's atoms differ by 0.05 e or more.", "A Bader charge is not an oxidation state: in a salt it's usually smaller, and in an alloy it also counts how the atoms share the space.", "Our own script averages the atoms' charges, and gives any maximum of the density on a bond between two like atoms of a non-metal or metalloid to those atoms.", "The values leave out spin–orbit coupling.", "The remaining notes are on the crystal's structure and ground state.", "The gap in r²SCAN is typically 20 to 30% too narrow, by our tests."], "values": {"mean_charges_e": {"Hf": 2.72, "Si": 3.29, "O": -1.4}, "charges_of_unlike_sites_e": {"O1": -1.35, "O2": -1.34, "O3": -1.37, "O4": -1.4, "O5": -1.32, "O6": -1.38, "O7": -1.35, "O8": -1.46, "O9": -1.35, "O10": -1.38, "O11": -1.47, "O12": -1.5, "O13": -1.36, "O14": -1.5, "O15": -1.32, "O16": -1.51}, "mean_basin_volumes_Å3": {"Hf": 9.9, "Si": 2.9, "O": 12.3}}, "structure": {"cell": {"a": 6.778, "b": 7.879, "c": 10.13, "alpha": 91.28, "beta": 91.38, "gamma": 93.54}, "sites": [["Hf", "2i", -0.0001, 0.2681, 0.2424], ["Hf", "2i", 0.0047, 0.7237, 0.2646], ["Hf", "2i", 0.2452, 0.0355, 0.5164], ["Hf", "2i", 0.2501, 0.0372, 0.031], ["Hf", "2i", 0.255, 0.4814, 0.4837], ["Hf", "2i", 0.2563, 0.4997, 0.9712], ["Hf", "2i", 0.4882, 0.7804, 0.2237], ["Si", "2i", 0.4589, 0.7764, 0.7185], ["O", "2i", 0.0316, 0.9142, 0.8969], ["O", "2i", 0.0339, 0.9264, 0.3871], ["O", "2i", 0.0413, 0.4956, 0.6264], ["O", "2i", 0.0408, 0.4816, 0.1231], ["O", "2i", 0.1595, 0.2502, 0.4117], ["O", "2i", 0.2038, 0.2567, 0.895], ["O", "2i", 0.21, 0.8193, 0.1338], ["O", "2i", 0.2302, 0.8334, 0.6469], ["O", "2i", 0.2852, 0.6742, 0.3538], ["O", "2i", 0.2943, 0.254, 0.6405], ["O", "2i", 0.3035, 0.6758, 0.8326], ["O", "2i", 0.3225, 0.2264, 0.1828], ["O", "2i", 0.4518, 1.0078, 0.881], ["O", "2i", 0.4581, 0.0313, 0.3698], ["O", "2i", 0.4688, 0.5764, 0.1047], ["O", "2i", 0.4824, 0.6113, 0.6058]], "relaxed_in": "r²SCAN", "starting_structure": "a calculated one from the Open Quantum Materials Database"}, "ground_state": {"method": "r²SCAN", "program": "our DFT code", "energy_above_hull_meV_per_atom": 97, "magnetic_order": "none"}, "run_times": {"this_property": ["Our DFT code, r²SCAN single point with Bader charges (48 atoms, 72 k-points): 51 s on 16 vCPUs (AMD EPYC)."]}}